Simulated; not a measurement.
{"material": "amorphous Ta₅₂Y₃₇Si₁₁ oxide", "nominal_atomic_percent": {"O": 67.48, "Si": 3.58, "Ta": 16.91, "Y": 12.03}, "how_its_cells_were_made": "The learned potential PET-MAD-S 1.6 cooled 6 melts of about 100 atoms (starting temperature 3800 to 4500 K) at 84 to 98 K/ps, with its pressure corrected to DFT's, to 45% of their starting temperature, and then to 300 K in a few ps. VASP, in r²SCAN+rVV10 without spin, then relaxed each glass's atoms and volume at 0 K. Springs kept the hot anions from pairing. So fast a quench leaves more disorder than a real glass has, and the composition may really crystallise or unmix.", "cell": "Number 2 of 6. One cell's values scatter about the glass's.", "atoms_in_the_cell": {"O": 69, "Si": 3, "Ta": 18, "Y": 12}, "structure": {"method": "A learned potential's quench, last relaxed in r²SCAN+rVV10 by our DFT code.", "cubic_cell_side_angstrom": 11.095, "positions_angstrom": {"O": [[4.49, 4.68, 3.16], [2.86, 6.44, 4.57], [7.32, 4.94, 3.62], [4.08, 0.36, 4.92], [0.85, 0.84, 9.38], [9.82, 4.87, 2.25], [6.31, 2.4, 3.96], [7.14, 3.07, 10.07], [1.26, 3.61, 8.76], [4.6, 6.66, 1.0], [9.15, 4.39, 9.3], [0.15, 2.3, 2.55], [6.99, 9.76, 8.88], [3.36, 0.15, 8.05], [6.09, 0.73, 1.79], [2.28, 6.1, 10.68], [0.54, 8.83, 10.0], [8.78, 9.37, 0.38], [0.39, 10.44, 1.92], [7.67, 6.55, 8.09], [10.69, 0.5, 6.87], [5.02, 3.1, 1.01], [1.41, 9.63, 7.4], [3.49, 2.2, 2.64], [4.54, 10.27, 0.64], [5.26, 5.2, 9.8], [2.06, 7.31, 8.41], [6.39, 8.9, 2.29], [2.68, 4.81, 6.63], [9.91, 9.27, 8.17], [3.72, 8.63, 9.94], [10.47, 2.44, 10.7], [8.11, 6.32, 10.79], [6.54, 7.89, 5.4], [1.64, 8.81, 3.65], [9.09, 0.34, 1.97], [4.03, 2.84, 5.27], [1.88, 3.57, 4.27], [2.0, 1.78, 6.45], [4.12, 8.34, 3.16], [6.97, 1.13, 7.66], [9.97, 10.14, 4.34], [10.68, 4.7, 4.56], [9.16, 1.67, 4.18], [0.05, 5.87, 7.12], [8.12, 10.13, 6.46], [1.62, 5.62, 2.47], [2.96, 10.94, 2.54], [10.78, 8.21, 6.1], [3.27, 3.6, 10.35], [8.39, 5.69, 5.93], [5.54, 10.27, 6.77], [8.64, 0.55, 10.0], [10.11, 6.84, 9.0], [4.73, 3.14, 8.22], [4.97, 7.1, 7.66], [7.31, 10.65, 3.91], [6.67, 5.04, 1.19], [6.21, 8.23, 10.91], [9.13, 7.31, 3.53], [7.74, 2.81, 1.85], [1.2, 3.79, 0.88], [1.11, 0.63, 4.34], [2.49, 1.35, 0.22], [5.09, 1.19, 10.39], [3.54, 8.75, 5.56], [5.37, 5.15, 5.77], [9.71, 3.59, 7.04], [2.38, 8.74, 1.17]], "Si": [[1.83, 9.77, 2.35], [2.93, 8.01, 4.28], [6.96, 10.6, 7.51]], "Ta": [[9.97, 9.97, 6.27], [5.27, 3.04, 10.01], [6.13, 3.8, 2.63], [9.37, 5.39, 7.74], [10.58, 0.74, 3.32], [1.27, 2.68, 10.41], [0.51, 4.23, 2.81], [6.38, 6.56, 6.6], [3.67, 4.73, 5.02], [4.1, 1.04, 1.17], [6.24, 6.29, 10.96], [1.52, 0.4, 7.69], [2.12, 7.94, 10.49], [4.84, 8.56, 1.33], [0.25, 7.83, 7.89], [7.56, 1.24, 3.08], [2.81, 1.55, 4.28], [9.02, 5.59, 4.07]], "Y": [[10.38, 10.92, 10.94], [3.11, 5.14, 8.72], [3.75, 9.0, 7.72], [4.75, 1.43, 6.86], [8.49, 8.19, 9.62], [8.78, 2.25, 8.68], [8.59, 9.2, 2.63], [8.76, 4.17, 0.36], [3.22, 4.8, 1.18], [0.73, 3.77, 6.38], [6.87, 10.79, 10.91], [5.46, 9.63, 4.55]]}}, "density": {"method": "The volume that VASP's r²SCAN+rVV10 gave after the learned potential's quench.", "known_error": "It was 4% from the measured density (root mean square) in 45 oxide glasses and dense films.", "g_per_cm3": 6.7}, "thermal_conductivity": {"method": "Calculated by the harmonic theory of Allen and Feldman, in r²SCAN+rVV10 without spin, by our plane-wave PAW DFT code. That relaxed the cell's atoms again at its volume, to 0.003 eV/Å, and found its force constants by perturbation theory, at 500 eV and Γ. They were interpolated to 4×4×4 wavevectors, with the long-ranged forces of the Born charges. A mode's diffusivity sums its couplings to the others by the heat flux, and we gave that sum's delta function a Gaussian's standard deviation of 1.1 meV, which is four spacings of the lower half of the modes. The modes have Bose–Einstein statistics, and the structure is frozen at every temperature. Anharmonicity, the long free paths of sound waves, any electrons' heat and a film's interfaces are left out.", "known_error": "It usually reads low, and it failed its check on films. For about 55 bulk oxide glasses at room temperature, it gave a median 0.8 of the measured value, and 0.65 to 1.1 for eight in ten. About a quarter of those were measured as diffusivities, which we multiplied by our own heat capacities. For 19 oxide and nitride films the median was 0.8 too, but that range was 0.5 to 1.6, and it predicted the changes between one laboratory's films no better than assuming none. In–Zn and In–Ga–Zn oxides read 0.45 to 0.75, and no oxide of Hf or Zr could be checked. Other temperatures are nearly unchecked, and the cold values can be much lower still, as Si₃N₄'s was at 100 K.", "at_300_k_w_per_m_k": 0.756, "along_x_y_and_z_at_300_k_w_per_m_k": [0.78, 0.735, 0.752], "by_temperature_w_per_m_k": {"100 K": 0.394, "150 K": 0.535, "200 K": 0.634, "250 K": 0.705, "300 K": 0.756, "400 K": 0.82, "500 K": 0.857, "600 K": 0.879}}, "dielectric_response": {"method": "Perturbation theory in r²SCAN+rVV10 by our DFT code, on a shifted 2×2×2 mesh, with the ions' part from the harmonic modes at Γ. One soft mode can dominate that part in a cell.", "known_error": "These weren't themselves checked against measurements. In 356 oxide cells both constants were a median 2% above those of a method in VASP, whose static constant erred by about 25% against measured oxides. That one was 1.6 to 1.8 times too high for five of nine films with much La or Zr, and only 0.4 to 0.6 of the four highest measured constants, those of Nb₂O₅, SrTa₂O₆, LaLuO₃ and a bismuth borate.", "electronic_dielectric_constant": 4.01, "static_dielectric_constant": 19.9, "mean_born_charges_e": {"O": -2.34, "Si": 3.67, "Ta": 5.68, "Y": 4.03}}, "run_times": ["r²SCAN+rVV10 relaxation, perturbation theory with a field and Allen–Feldman sums in our DFT code (102 atoms): 601 s on 16 vCPUs (AMD EPYC)."]}